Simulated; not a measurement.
{"formula": "Cs3TiF7", "space_group": "P4/mbm", "property": "phonon spectrum", "method": {"name": "harmonic phonons by finite displacements in r²SCAN", "program": "Our DFT code for the forces and phonopy 4.13 for the interpolation, with our own scripts for the force constants and sums", "known_error": "In our tests of r²SCAN, 11 of 136 crystals with a measured structure had an imaginary mode, and in 7 crystals whose lowest mode was at 20i to 73i cm⁻¹, VASP's lay within 9 cm⁻¹ of it."}, "notes": ["The force constants are from frozen waves at 6 distinct wavevectors, on a superlattice that is at least 12 Å across.", "The LO–TO splitting is from Born charges and ε∞ found by perturbation theory in our DFT code with r²SCAN.", "The optical frequencies at Γ are without the shift of the longitudinal modes.", "The zone's boundary is listed only where a wave doubles the cell.", "The dispersion's lines are in the reciprocal axes of the conventional cell, and run from Γ up to the wave that doubles the primitive cell. A point with * is interpolated, which is least sure for the lowest branches, and can make a real mode imaginary. At ζ = 0 the longitudinal modes have their shift for that direction.", "A negative frequency is an imaginary one.", "The remaining notes are on the crystal's structure and ground state.", "The gap of a halide in r²SCAN is typically 25 to 35% too narrow, by our tests."], "caution": "Some of these results are doubtful; see the notes after them.", "values": {"has_imaginary_modes": true, "most_imaginary_frequency_cm-1": -13, "most_imaginary_at": "M", "highest_frequency_cm-1": 642, "optical_frequencies_at_gamma_cm-1": [39, 39, 39, 39, 43, 46, 46, 58, 58, 58, 60, 64, 64, 68, 70, 72, 72, 75, 75, 78, 82, 82, 85, 85, 89, 96, 96, 96, 104, 117, 117, 145, 150, 151, 151, 157, 157, 163, 175, 272, 275, 275, 275, 275, 276, 278, 283, 283, 284, 290, 290, 471, 471, 474, 487, 552, 552, 562, 563, 600, 601, 605, 605], "highest_longitudinal_frequency_at_gamma_cm-1": 637, "frequencies_at_zone_boundary_cm-1": {"M": [-13, -13, 34, 34, 37, 37, 46, 46, 53, 53, 54, 54, 60, 60, 64, 64, 64, 64, 73, 73, 78, 78, 81, 81, 87, 87, 89, 89, 100, 100, 103, 103, 118, 118, 147, 147, 153, 153, 169, 169, 170, 170, 272, 272, 275, 275, 279, 279, 279, 279, 287, 287, 290, 290, 471, 471, 483, 483, 553, 553, 563, 563, 601, 601, 631, 631], "A": [17, 17, 32, 32, 46, 46, 46, 46, 50, 50, 59, 59, 60, 60, 65, 65, 70, 70, 73, 73, 83, 83, 84, 84, 91, 91, 96, 96, 102, 102, 116, 116, 126, 126, 149, 149, 153, 153, 157, 157, 173, 173, 272, 272, 272, 272, 277, 277, 283, 283, 284, 284, 301, 301, 476, 476, 482, 482, 547, 547, 595, 595, 600, 600, 600, 600], "Z": [28, 36, 36, 41, 42, 42, 42, 42, 47, 50, 50, 57, 61, 64, 64, 66, 68, 71, 73, 73, 75, 77, 77, 81, 91, 91, 96, 96, 109, 109, 118, 118, 123, 143, 147, 148, 150, 150, 155, 155, 166, 179, 271, 272, 275, 275, 278, 278, 278, 283, 283, 285, 297, 304, 472, 481, 481, 484, 547, 547, 570, 586, 586, 600, 601, 642], "X": [29, 29, 32, 32, 34, 34, 47, 47, 49, 49, 53, 53, 60, 60, 66, 66, 71, 71, 71, 71, 73, 73, 77, 77, 82, 82, 87, 87, 102, 102, 102, 102, 138, 138, 147, 147, 152, 152, 158, 158, 169, 169, 273, 273, 275, 275, 276, 276, 280, 280, 289, 289, 290, 290, 471, 471, 478, 478, 562, 562, 580, 580, 601, 601, 614, 614], "R": [32, 32, 34, 34, 40, 40, 44, 44, 50, 50, 56, 56, 64, 64, 64, 64, 74, 74, 75, 75, 80, 80, 83, 83, 85, 85, 94, 94, 105, 105, 128, 128, 137, 137, 142, 142, 150, 150, 151, 151, 173, 173, 271, 271, 273, 273, 278, 278, 283, 283, 283, 283, 301, 301, 474, 474, 481, 481, 562, 562, 583, 583, 600, 600, 601, 601]}, "dispersion_cm-1": {"(ζ, 0, 0)": {"ζ = 0": [0, 0, 0, 39, 39, 39, 40, 43, 46, 50, 58, 58, 60, 60, 64, 64, 68, 70, 72, 72, 75, 75, 78, 82, 84, 85, 85, 89, 96, 96, 102, 104, 117, 145, 148, 150, 151, 152, 157, 163, 167, 175, 272, 275, 275, 275, 276, 277, 278, 283, 284, 290, 290, 291, 471, 471, 474, 487, 552, 562, 563, 601, 601, 604, 605, 621], "ζ = 1/4*": [17, 19, 24, 34, 36, 38, 41, 44, 47, 50, 56, 58, 60, 64, 65, 65, 68, 70, 71, 71, 72, 75, 78, 79, 82, 84, 85, 88, 98, 99, 102, 103, 124, 146, 146, 149, 151, 152, 157, 163, 165, 173, 272, 275, 275, 275, 276, 276, 279, 281, 286, 290, 290, 291, 471, 471, 475, 483, 561, 562, 563, 597, 601, 601, 608, 619], "ζ = 1/2": [29, 29, 32, 32, 34, 34, 47, 47, 49, 49, 53, 53, 60, 60, 66, 66, 71, 71, 71, 71, 73, 73, 77, 77, 82, 82, 87, 87, 102, 102, 102, 102, 138, 138, 147, 147, 152, 152, 158, 158, 169, 169, 273, 273, 275, 275, 276, 276, 280, 280, 289, 289, 290, 290, 471, 471, 478, 478, 562, 562, 580, 580, 601, 601, 614, 614]}, "(ζ, ζ, 0)": {"ζ = 0": [0, 0, 0, 39, 39, 39, 40, 43, 46, 50, 58, 58, 60, 60, 64, 64, 68, 70, 72, 72, 75, 75, 78, 82, 84, 85, 85, 89, 96, 96, 102, 104, 117, 145, 148, 150, 151, 152, 157, 163, 167, 175, 272, 275, 275, 275, 276, 277, 278, 283, 284, 290, 290, 291, 471, 471, 474, 487, 552, 562, 563, 601, 601, 604, 605, 621], "ζ = 1/4*": [7, 22, 26, 34, 38, 38, 44, 44, 48, 52, 54, 56, 57, 64, 66, 67, 67, 70, 70, 70, 72, 78, 78, 79, 81, 86, 86, 91, 98, 99, 103, 106, 118, 141, 146, 148, 152, 152, 158, 166, 168, 172, 272, 274, 275, 275, 277, 277, 279, 281, 287, 290, 290, 290, 471, 471, 476, 486, 552, 562, 563, 583, 601, 601, 617, 626], "ζ = 1/2": [-13, -13, 34, 34, 37, 37, 46, 46, 53, 53, 54, 54, 60, 60, 64, 64, 64, 64, 73, 73, 78, 78, 81, 81, 87, 87, 89, 89, 100, 100, 103, 103, 118, 118, 147, 147, 153, 153, 169, 169, 170, 170, 272, 272, 275, 275, 279, 279, 279, 279, 287, 287, 290, 290, 471, 471, 483, 483, 553, 553, 563, 563, 601, 601, 631, 631]}, "(0, 0, ζ)": {"ζ = 0": [0, 0, 0, 39, 39, 39, 39, 46, 46, 52, 58, 58, 58, 60, 64, 64, 68, 70, 72, 72, 75, 78, 82, 82, 82, 85, 85, 89, 96, 96, 96, 117, 117, 145, 150, 151, 151, 155, 157, 157, 163, 175, 272, 275, 275, 275, 275, 276, 278, 283, 283, 284, 290, 298, 471, 471, 474, 487, 552, 552, 563, 601, 601, 605, 605, 637], "ζ = 1/4*": [25, 25, 34, 39, 40, 41, 41, 44, 44, 56, 56, 58, 60, 61, 65, 65, 67, 67, 68, 69, 76, 80, 82, 82, 89, 89, 96, 96, 98, 102, 104, 117, 117, 146, 149, 149, 151, 151, 156, 156, 165, 177, 272, 273, 275, 275, 277, 277, 278, 283, 283, 285, 298, 298, 473, 475, 475, 486, 550, 550, 567, 595, 595, 601, 601, 639], "ζ = 1/2": [28, 36, 36, 41, 42, 42, 42, 42, 47, 50, 50, 57, 61, 64, 64, 66, 68, 71, 73, 73, 75, 77, 77, 81, 91, 91, 96, 96, 109, 109, 118, 118, 123, 143, 147, 148, 150, 150, 155, 155, 166, 179, 271, 272, 275, 275, 278, 278, 278, 283, 283, 285, 297, 304, 472, 481, 481, 484, 547, 547, 570, 586, 586, 600, 601, 642]}}, "density_of_states": {"bin_width_cm-1": 40, "percent_of_modes": [7, 26, 15, 11, 4, 0, 11, 8, 0, 0, 0, 5, 2, 2, 5, 5, 0], "percent_imaginary": 0.1}, "mean_frequency_cm-1": null, "zero_point_energy_meV_per_atom": null, "vibrational_entropy_J_per_K_mol_atoms": null, "isochoric_heat_capacity_J_per_K_mol_atoms": null}, "structure": {"cell": {"a": 8.41, "c": 6.311}, "sites": [["Cs", "2a", 0, 0, 0], ["Cs", "4h", 0.191, 0.691, 0.5], ["Ti", "2d", 0, 0.5, 0], ["F", "2b", 0, 0, 0.5], ["F", "4g", 0.1573, 0.6573, 0], ["F", "8k", 0.3898, 0.8898, 0.2123]], "relaxed_in": "r²SCAN", "starting_structure": "a measured one from the Crystallography Open Database"}, "ground_state": {"method": "r²SCAN", "program": "our DFT code", "energy_above_hull_meV_per_atom": 0, "magnetic_order": "none"}, "notes_on_the_results": {"notes": ["There are imaginary modes at 1 of the 6 wavevectors that were calculated. The lowest calculated mode is 13i cm⁻¹ at M. It has 68% of its kinetic energy on Cs and 32% on F, and moves the atoms mostly perpendicular to c. So the crystal would probably distort at 0 K, unless zero-point motion prevents it. Heat can make such a structure stable, which harmonic phonons can't show.", "The sums over the modes don't count as values, since they need every mode to be real. With every imaginary mode taken as a real one of the same size, the sums over the zone give a mean frequency of 206 cm⁻¹, a zero-point energy of 38.4 meV per atom, and at 298 K an entropy of 36.8 and a heat capacity of 22.1 J/(K·mol of atoms). The lowest gap in the spectrum runs from 179 to 271 cm⁻¹."]}, "run_times": {"this_property": ["Our DFT code, r²SCAN single point (22 atoms, 32 k-points): 20 s on 4 vCPUs (AMD EPYC).", "Our DFT code, r²SCAN single point, 52 runs: from 9 s (22 atoms, 32 k-points) to 26 s (44 atoms, 16 k-points) on 16 vCPUs (AMD EPYC), summing to 16 min.", "Our DFT code, r²SCAN DFPT permittivity and Born charges with their ground state (22 atoms, 24 k-points, further k-points of its own for the field's response): 13 s on 16 vCPUs (AMD EPYC).", "phonopy, phonon spectrum and thermal properties from given force constants (22 atoms): 3 s on 4 vCPUs (AMD EPYC).", "phonopy, phonon density of states from given force constants (22 atoms): 2 s on 4 vCPUs (AMD EPYC).", "phonopy, phonon dispersion from given force constants (22 atoms): 1 s on 4 vCPUs (AMD EPYC).", "Together these used 4.3 vCPU-hours."]}}